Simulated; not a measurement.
{"formula": "RbSc(AsO4)F", "space_group": "Pna2_1", "property": "relaxed structure and formation energy", "method": {"name": "r²SCAN", "program": "dft", "known_error": "On oxides and halides in our tests, it missed measured formation enthalpies by 0.07 eV per atom and volumes by 1% on average. Its competing phases and elements may have used any of our builds. Put on one zero, their energies agreed within 0.13 meV per atom in nine of ten, but about one magnetic run in fifty ended in another state."}, "notes": ["A learned potential took the relaxation's first steps, and DFT finished it. No distortion of lower symmetry was looked for, except any that an order of spins or orbitals brings, so the crystal may be unstable against one.", "The hull is built from a list of measured and predicted phases of these elements, in the same method. Most of those were relaxed by a learned potential and then loosely by DFT, which in a few left the potential's cell as it was.", "In our tests the cohesive energies of 22 transition metals missed by 0.4 eV per atom on average, and a compound carries its elements' errors in proportion.", "A label such as Rb1 counts that element's sites, in the structure's order.", "Our list of phases has no other structure of this formula, so none was compared.", "The gap in r²SCAN is typically 20 to 30% too narrow, by our tests."], "structure": {"cell": {"a": 13.701, "b": 6.806, "c": 11.279}, "sites": [["Rb", "4a", 0.1064, 0.197, 0], ["Rb", "4a", 0.1242, 0.7718, 0.2578], ["Sc", "4a", 0.1118, 0.4938, 0.5578], ["Sc", "4a", 0.2465, 0.7509, 0.808], ["As", "4a", 0.0008, 0.3237, 0.3067], ["As", "4a", 0.1832, 0.9967, 0.5541], ["O", "4a", 0.0098, 0.534, 0.6845], ["O", "4a", 0.0145, 0.4829, 0.4202], ["O", "4a", 0.0985, 0.8173, 0.8265], ["O", "4a", 0.102, 0.1864, 0.2889], ["O", "4a", 0.114, 0.1951, 0.5821], ["O", "4a", 0.1123, 0.8002, 0.5247], ["O", "4a", 0.2417, 0.4509, 0.1697], ["O", "4a", 0.2434, 0.5322, 0.9351], ["F", "4a", 0.2254, 0.5386, 0.6785], ["F", "4a", 0.2238, 0.4677, 0.4292]], "relaxed_in": "r²SCAN", "before_relaxation": {"source": "a calculated one from the Materials Project", "space_group": "Pna2_1", "cell": {"a": 13.915, "b": 6.897, "c": 11.423}, "sites": [["Rb", "4a", 0.1067, 0.2007, 0], ["Rb", "4a", 0.1237, 0.7732, 0.2591], ["Sc", "4a", 0.1118, 0.4947, 0.5619], ["Sc", "4a", 0.2458, 0.7515, 0.8128], ["As", "4a", 0.0015, 0.3242, 0.3104], ["As", "4a", 0.1821, 0.9983, 0.559], ["O", "4a", 0.0098, 0.5327, 0.6874], ["O", "4a", 0.0161, 0.4856, 0.4239], ["O", "4a", 0.0984, 0.8164, 0.8319], ["O", "4a", 0.103, 0.1864, 0.2916], ["O", "4a", 0.1125, 0.1977, 0.587], ["O", "4a", 0.1115, 0.8004, 0.5282], ["O", "4a", 0.243, 0.4527, 0.1759], ["O", "4a", 0.2435, 0.5345, 0.9399], ["F", "4a", 0.2239, 0.5396, 0.6841], ["F", "4a", 0.2247, 0.4661, 0.4346]]}}, "values": {"formation_energy_eV_per_atom": -2.659, "energy_above_hull_meV_per_atom": 0, "cohesive_energy_eV_per_atom": 5.15, "band_gap_eV": 5.1, "gap_is_direct": false, "least_direct_gap_eV": 5.13, "density_g_per_cm3": 3.64, "volume_Å3_per_atom": 16.43, "magnetic_order": "none", "dimensions_of_bonding": 3, "is_polar": true, "nearest_neighbours_Å": {"As–O": 1.68, "Sc–O": 2.02, "Sc–F": 2.05, "Rb–O": 2.86}, "neighbours": {"Rb1": "7 O at 2.88 to 3.26 Å and 2 F at 2.91 and 3.24 Å", "Rb2": "6 O at 2.86 to 3.23 Å and 2 F at 2.89 and 3.14 Å [1 more O at 3.83 Å]", "Sc1": "4 O (1 at 2.02, 2 at 2.05 and 1 at 2.12 Å) and 2 F at 2.09 and 2.12 Å [ScO₄F₂ octahedron, angles 85 to 95°]", "Sc2": "2 F at 2.05 and 2.08 Å and 4 O at 2.07 to 2.13 Å [ScF₂O₄ octahedron, angles 85 to 95°]", "As1 and As2": "4 O at 1.68 to 1.69 Å [AsO₄ tetrahedron, angles 105 to 112°]", "O1, O2, O6, O7 and O8": "1 As at 1.69 Å, 1 Sc at 2.02 to 2.12 Å (As–O–Sc 130 to 138°) and 2 Rb at 2.88 to 3.23 Å", "O3": "1 As at 1.68 Å, 1 Sc at 2.09 Å (As–O–Sc 131°) and 1 Rb at 3.24 Å", "O4": "1 As at 1.68 Å, 1 Sc at 2.13 Å (As–O–Sc 132°) and 2 Rb at 2.86 and 3.26 Å", "O5": "1 As at 1.68 Å and 1 Sc at 2.05 Å (As–O–Sc 141°)", "F1": "2 Sc at 2.08 and 2.09 Å (132° apart) and 2 Rb at 2.89 and 3.24 Å", "F2": "2 Sc at 2.05 and 2.12 Å (131° apart) and 2 Rb at 2.91 and 3.14 Å"}, "shortest_distances_of_other_pairs_Å": {"Rb–As": 3.53, "Rb–Sc": 3.71, "Sc–Sc": 3.8}, "lowest_mixture_of_other_formulas": [{"formula": "RbScAs2O7", "space_group": "P2_1/c", "share_of_atoms": 0.619, "formation_energy_eV_per_atom": -2.143, "structure_is_from": "the Materials Project"}, {"formula": "Rb2ScF5", "space_group": "C2/m", "share_of_atoms": 0.2, "formation_energy_eV_per_atom": -3.697, "structure_is_by_analogy": true}, {"formula": "Sc2O3", "space_group": "Ia-3", "share_of_atoms": 0.094, "formation_energy_eV_per_atom": -3.857, "structure_is_from": "the Materials Project"}, {"formula": "Rb3Sc(AsO4)2", "space_group": "P-3m1", "share_of_atoms": 0.087, "formation_energy_eV_per_atom": -2.17, "structure_is_by_analogy": true}], "energy_above_that_mixture_meV_per_atom": -43}, "notes_on_the_results": {"notes": ["Through its 4 O and 2 F, each Sc shares corners with 2 Sc (Sc–F–Sc 131 to 132°) and 4 As. Through its 4 O, each As shares corners with 4 Sc. That count leaves out Rb.", "The formation energy is relative to bcc Rb, hcp Sc (ferromagnetic in r²SCAN, unlike the real metal; the moments lower that metal by about 40 meV per Sc atom), black As (not its usual form), O₂ molecules and F₂ molecules.", "The relaxed crystal is itself among the listed phases, one from the Materials Project, and the Materials Project or the COD lists a sample in its space group.", "No moments survive from a start with parallel spins.", "The band gap is indirect, from the zone-boundary point k = (0, 0.5, 0) to Γ. The least direct gap lies at Γ. Here k is in the reciprocal axes of the conventional cell."]}, "run_times": {"relaxation_and_ground_state": ["The learned potential PET-MAD, first guess at the structure, which DFT may not use (64 atoms): 25 s on 4 vCPUs (AMD EPYC).", "r²SCAN single point, 2 runs (64 atoms): 29 s (8 k-points, spin-polarised) and 62 s (54 k-points) on 16 vCPUs (Intel Xeon).", "r²SCAN relaxation (64 atoms, 8 k-points, 5 steps): 23 s on 16 vCPUs (AMD EPYC).", "r²SCAN single point with band energies, 2 runs (64 atoms, 8 k-points): 38 s (bands at 15 k-points) and 80 s (bands at 28 k-points) on 16 vCPUs.", "Together these used 64 vCPU-minutes."]}}